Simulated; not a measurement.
{"formula": "Cd2SnGeP4", "space_group": "I-4", "property": "effective masses", "method": {"name": "r²SCAN without spin–orbit coupling or phonons, as the bare bands' conductivity masses, averaged over each edge's carriers at 300 K", "program": "The DFT code and BoltzTraP2 26.3.1", "known_error": "In our tests against HSE06 with spin–orbit coupling, r²SCAN's mean masses were 8% off for the electrons of 12 semiconductors and 13% off for the holes of nine, which were mostly too light."}, "notes": ["A carrier's mass is the harmonic mean over directions.", "The distance to the next band is the least at one k-point, among the states within 0.1 eV of the edge."], "structure": {"cell": {"a": 5.844, "c": 11.229}, "sites": [["Cd", "2a", 0, 0, 0], ["Cd", "2c", 0, 0.5, 0.25], ["Sn", "2b", 0, 0, 0.5], ["Ge", "2d", 0, 0.5, 0.75], ["P", "8g", 0.2293, 0.2649, 0.6309]], "relaxed_in": "r²SCAN", "starting_structure": "a calculated one from the Open Quantum Materials Database"}, "values": {"electron_mass_mₑ": 0.098, "electron_masses_by_direction_mₑ": {"in the ab plane": 0.1, "along c": 0.093}, "electron_density_of_states_mass_mₑ": 0.092, "effective_density_of_conduction_states_at_300_K_per_cm3": 7e+17, "conduction_bottom_at": "Γ", "distance_to_the_next_conduction_band_eV": 0.69, "hole_mass_mₑ": 0.42, "hole_masses_by_direction_mₑ": {"in the ab plane": 0.5, "along c": 0.32}, "hole_density_of_states_mass_mₑ": 0.5, "effective_density_of_valence_states_at_300_K_per_cm3": 8.8e+18, "valence_top_at": "Γ", "distance_to_the_next_valence_band_eV": 0.06}, "ground_state": {"method": "r²SCAN", "program": "dft", "energy_above_hull_meV_per_atom": 4, "magnetic_order": "none"}, "notes_on_the_results": {"notes": ["The remaining notes are on the crystal's structure and ground state.", "At its size, the gap in r²SCAN is typically 20 to 40% too narrow, by our tests, and can be under half the real one."]}, "run_times": {"this_property": ["r²SCAN single point with band energies (8 atoms, 4×4×4 k-mesh, bands at 39 k-points): 11 s on 4 vCPUs (AMD EPYC).", "r²SCAN single point with band energies, 5 runs (8 atoms, 4×4×4 k-mesh): from 7 s (bands at 198 k-points) to 16 s (bands at 320 k-points) on 16 vCPUs (AMD EPYC), summing to 64 s.", "BoltzTraP2, band interpolation and Boltzmann transport (8 atoms, 4 bands, 723 irreducible k-points): 27 s on 4 vCPUs (AMD EPYC).", "Together these used 20 vCPU-minutes."]}}